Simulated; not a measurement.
{"formula": "SrAu2Zn5", "space_group": "Immm", "property": "orbital make-up of the electronic states", "method": {"name": "r²SCAN, with Löwdin's projections of the states", "program": "our DFT code", "known_error": "In our tests on 61 crystals, our DFT code and VASP agreed within 0.05 eV on a centre and 1 point on a share nine times in ten, but another choice of orbitals often changes a share by 10 to 60% of itself, and typically moves a centre by 0.1 eV, or by 0.3 for an early metal's d and 0.7 for a metal's p."}, "notes": ["Our DFT code projects the states on free atoms' orbitals, made orthogonal by Löwdin's method, and our own script averages over energy, so counts and shares are approximate.", "A shell's centre is the mean energy of the middle 80% of its filled states, over all its element's atoms, and its marks are the means around their 10% and 90% points. Its count includes its share of the bonds, so a formally empty shell has one too.", "In our tests against measurement (in arXiv:1505.05245 and arXiv:2007.11150), r²SCAN put the d states of Zn and Cd 1.6 to 3.2 eV too high.", "Energies are from the Fermi level, and states are counted down to −12 eV, or −17 for Zn 3d. A shell may have gaps between its marks, so its centre is a mean and needn't be a level. Weight in a distant band can pull a mark far out, and the centre too.", "Densities of states are of both spins, and are converged to about 5%, except beside narrow peaks and in dips. Those at the Fermi level are averaged over about 0.1 eV, so beside a steep edge they take in its tail.", "The empty d shell of Sr is projected on for the shares, and not for the counts.", "The d shell of Sr is wide enough to take in part of the neighbours' states, so its weight at the Fermi level can be too high.", "These states are calculated without spin–orbit coupling, which would split Au 5d."], "caution": "Some of these results are doubtful; see the notes after them.", "values": {"filled_shells": {"Au 5d": {"electrons_per_atom": 9.8, "centre_eV": -5.03, "lower_mark_eV": -6.7, "upper_mark_eV": -4.0}, "Zn 3d": {"electrons_per_atom": 10.0, "centre_eV": -7.49, "lower_mark_eV": -8.0, "upper_mark_eV": -6.8}}, "states_at_the_fermi_level_per_eV_per_atom": 0.38, "mean_states_per_eV_per_atom_in_ranges_from_the_fermi_level": {"−1.5 to 0 eV": 0.33, "−0.3 to 0 eV": 0.38, "0 to 0.3 eV": 0.39, "0 to 1.5 eV": 0.32}, "shares_at_the_fermi_level_percent": {"Sr 4d": 22, "Au 5d": 4, "Zn 3d": 1, "the rest": 73}, "states_at_the_fermi_level_per_eV_per_atom_of_its_element": {"Sr 4d": 0.68, "Au 5d": 0.061, "Zn 3d": 0.006}}, "structure": {"cell": {"a": 4.101, "b": 7.297, "c": 10.159}, "sites": [["Sr", "2a", 0, 0, 0], ["Au", "4j", 0.5, 0, 0.2494], ["Zn", "2d", 0.5, 0, 0.5], ["Zn", "8l", 0, 0.1834, 0.3644]], "relaxed_in": "r²SCAN", "starting_structure": "a calculated one from the Alexandria database"}, "ground_state": {"method": "r²SCAN", "program": "our DFT code", "energy_above_hull_meV_per_atom": 59, "magnetic_order": "none"}, "notes_on_the_results": {"notes": ["Within 1.5 eV of the Fermi level the density of states, per eV and atom and averaged over about 0.1 eV, is highest (0.40) at +0.45 eV. Within 1.5 eV of the Fermi level it is lowest (0.23) at the upper end of that range.", "The rest of the states lies in shells that aren't named, such as most elements' outer s, or in no orbital, as between the atoms. At the Fermi level it is so large that the named shells are a poor description. Most metals' empty p shells aren't projected on, so their neighbours' counts and shares take in part of that weight."]}, "run_times": {"this_property": ["Our DFT code, r²SCAN single point with density of states, 2 runs (8 atoms, 10×10×10 k-mesh, 18×18×18 k-mesh for the density of states): 37 to 43 s each on 16 vCPUs (AMD EPYC).", "Of these, the runs added for the analysis of the shells (methods run: r²SCAN) used 11 vCPU-minutes.", "Of these, the runs added for the analysis of the Fermi level (methods run: r²SCAN) used 9.9 vCPU-minutes.", "A calculation may also rest on runs that weren't added for it."]}}